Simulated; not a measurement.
{"formula": "Ba2MgAu3Ge4", "space_group": "P-4m2", "property": "Mössbauer parameters", "of": {"nucleus": "197Au"}, "method": {"name": "r²SCAN", "program": "dft", "known_error": "Those of linear gold(I) were 11 to 38% too small, and those of square-planar gold(III) up to 1.9 mm/s off, most of all where the measured one is near zero."}, "notes": ["Spin–orbit coupling is left out, which can move the gradients at and beside Au. In our tests it moved some heavy elements' by next to nothing, and Bi's in Bi₂Se₃ by over half.", "The line was fitted to shifts from −1.47 to +2.45 mm/s, so one outside that range may be further off."], "values": {"sites": {"Au1": {"isomer_shift_mm_per_s": null, "quadrupole_splitting_mm_per_s": -0.32, "Vzz_1e21_V_per_m2": -3.06, "asymmetry": 0, "Vzz_axis": "along c"}, "Au2": {"isomer_shift_mm_per_s": null, "quadrupole_splitting_mm_per_s": -0.65, "Vzz_1e21_V_per_m2": -6.09, "asymmetry": 0.02, "Vzz_axis": "along c (towards a neighbouring Ge)"}}}, "structure": {"cell": {"a": 4.578, "c": 11.008}, "sites": [["Ba", "2g", 0, 0.5, 0.2554], ["Mg", "1a", 0, 0, 0], ["Au", "1b", 0.5, 0.5, 0], ["Au", "2g", 0, 0.5, 0.6219], ["Ge", "1c", 0.5, 0.5, 0.5], ["Ge", "1d", 0, 0, 0.5], ["Ge", "2g", 0, 0.5, 0.8627]], "relaxed_in": "r²SCAN", "starting_structure": "a calculated one from the Alexandria database"}, "ground_state": {"method": "r²SCAN", "program": "dft", "energy_above_hull_meV_per_atom": 44, "magnetic_order": "none"}, "notes_on_the_results": {"notes": ["The parameters are for atoms at rest. Velocities are for the γ ray of 77.3 keV. The splitting has the sign of eQVzz, for the ground level's tabulated quadrupole moment Q of +547 mb (Stone, IAEA, INDC(NDS)-0833, 2021). A site's number counts its element's sites in the structure's order.", "At Au1 the isomer shift comes out as +2.38 mm/s.", "At Au2 the isomer shift comes out as +3.64 mm/s.", "By Löwdin's projections in the DFT code, Au1's d orbitals hold 9.64 electrons, and dxy + dx²−y² − (dxz + dyz)/2 − dz² is +0.02, with z along the axis of Vzz; Au2's d orbitals hold 9.53 electrons, and dxy + dx²−y² − (dxz + dyz)/2 − dz² is −0.02, with z along the axis of Vzz. These counts move charge from anions to cations, so they compare only between sites with like neighbours, and to about 0.03 electron. A positive imbalance makes Vzz more positive, but uneven p orbitals, which aren't counted, often outweigh it.", "The isomer shift is against a source in Pt, from the density at the nucleus by a straight line that is fitted to the measured shifts of 12 sites. It misses those by nearly a fifth of their range, so the shift isn't given as a value."]}, "run_times": {"this_property": ["r²SCAN single point with electric field gradients (10 atoms, 1,620 k-points): 3.5 min on 4 vCPUs (Intel Xeon).", "r²SCAN single point with electric field gradients on a coarser k-mesh as a check (10 atoms, 784 k-points): 41 s on 4 vCPUs (Intel Xeon).", "r²SCAN single point (10 atoms, 384 k-points): 40 s on 4 vCPUs (AMD EPYC).", "Together these used 19 vCPU-minutes."]}}